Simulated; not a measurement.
{"formula": "Pd3Sn2Te2", "space_group": "P2_1/c", "property": "orbital make-up of the electronic states", "method": {"name": "r²SCAN, with Löwdin's projections of the states", "program": "our DFT code", "known_error": "In our tests on 61 crystals, our DFT code and VASP agreed within 0.05 eV on a centre and 1 point on a share nine times in ten, but another choice of orbitals often changes a share by 10 to 60% of itself, and typically moves a centre by 0.1 eV, or by 0.3 for an early metal's d and 0.7 for a metal's p."}, "notes": ["Our DFT code projects the states on free atoms' orbitals, made orthogonal by Löwdin's method, and our own script averages over energy, so counts and shares are approximate.", "A shell's centre is the mean energy of the middle 80% of its filled states, over all its element's atoms, and its marks are the means around their 10% and 90% points. Its count includes its share of the bonds, so a formally empty shell has one too.", "Energies are from the Fermi level, and states are counted down to −12 eV, or −17 for Sn 5s, Sn 5p, Te 5s and Te 5p. A shell may have gaps between its marks, so its centre is a mean and needn't be a level. Weight in a distant band can pull a mark far out, and the centre too.", "Densities of states are of both spins, and are converged to about 5%, except beside narrow peaks and in dips. Those at the Fermi level are averaged over about 0.1 eV, so beside a steep edge they take in its tail.", "The rest of the states lies in shells that aren't named, such as most elements' outer s, or in no orbital, as between the atoms. Most metals' empty p shells aren't projected on, so their neighbours' counts and shares take in part of that weight.", "These states are calculated without spin–orbit coupling, which would split Sn 5p and Te 5p."], "values": {"filled_shells": {"Pd 4d": {"electrons_per_atom": 9.3, "centre_eV": -3.5, "lower_mark_eV": -5.1, "upper_mark_eV": -1.9}, "Sn 5s": {"electrons_per_atom": 1.6, "centre_eV": -7.37, "lower_mark_eV": -8.9, "upper_mark_eV": -2.3}, "Sn 5p": {"electrons_per_atom": 2.3, "centre_eV": -3.22, "lower_mark_eV": -6.7, "upper_mark_eV": -0.7}, "Te 5s": {"electrons_per_atom": 1.8, "centre_eV": -11.85, "lower_mark_eV": -12.8, "upper_mark_eV": -6.1}, "Te 5p": {"electrons_per_atom": 4.2, "centre_eV": -3.61, "lower_mark_eV": -6.0, "upper_mark_eV": -0.8}}, "states_at_the_fermi_level_per_eV_per_atom": 0.36, "mean_states_per_eV_per_atom_in_ranges_from_the_fermi_level": {"−1.5 to 0 eV": 0.48, "−0.3 to 0 eV": 0.45, "0 to 0.3 eV": 0.34, "0 to 1.5 eV": 0.38}, "shares_at_the_fermi_level_percent": {"Te 5p": 32, "Pd 4d": 28, "Sn 5p": 22, "Sn 5s": 7, "Te 5s": 4, "the rest": 6}, "states_at_the_fermi_level_per_eV_per_atom_of_its_element": {"Pd 4d": 0.24, "Sn 5s": 0.094, "Sn 5p": 0.28, "Te 5s": 0.047, "Te 5p": 0.41}}, "structure": {"cell": {"a": 7.023, "b": 6.82, "c": 6.913, "beta": 106.08}, "sites": [["Pd", "2a", 0, 0, 0], ["Pd", "4e", 0.2637, 0.0183, 0.7484], ["Sn", "4e", 0.3829, 0.1462, 0.1365], ["Te", "4e", 0.1479, 0.6546, 0.8709]], "relaxed_in": "r²SCAN", "starting_structure": "a calculated one from the Alexandria database"}, "ground_state": {"method": "r²SCAN", "program": "our DFT code", "energy_above_hull_meV_per_atom": 71, "magnetic_order": "none"}, "notes_on_the_results": {"notes": ["Within 1.5 eV of the Fermi level the density of states, per eV and atom and averaged over about 0.1 eV, is highest (0.65) at the lower end of that range. Within 1.5 eV of the Fermi level it is lowest (0.29) at +1.15 eV."]}, "run_times": {"this_property": ["Our DFT code, r²SCAN single point with density of states (14 atoms, 180 k-points, 10×10×10 k-mesh for the density of states): 2.7 min on 16 vCPUs (Intel Xeon)."]}}